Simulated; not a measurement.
{"formula": "CaTe2O5", "space_group": "P2_1/c", "property": "formation and cohesive energy", "units": {"formation energy": "eV per atom", "cohesive energy": "eV per atom"}, "notes": ["The measured volume is a single paper's, mostly at room temperature, and other papers' can differ from it by 1 or 2%.", "These energies are for 0 K, without zero-point motion, and without spin–orbit coupling unless their method names it.", "The starting structure is a measured one from the Crystallography Open Database, with 32 atoms in the primitive cell.", "A method without structure_from relaxed the crystal itself. Its time sums all of its runs on this crystal, with any search of magnetic orders. A method with structure_from starts from that ground state, whose runs its time leaves out, and so does one with relaxed_again_from, which then relaxes the crystal by its own method. Runs on elements and free atoms, which many crystals share, are mostly left out too. Machines differ, so like runs' times can differ severalfold. K-points are counted before symmetry."], "calculated": {"the local density approximation": [{"method": "LDA", "program": "dft", "notes": ["Its PAW files were made for PBE, and in tests two programs' LDA formation energies typically differed by 0.01 eV per atom, and by 0.02 in oxides."], "values": {"formation energy": -1.91}, "volume_above_measured_percent": -7.0, "vCPU_hours": 0.56, "longest_run": "LDA relaxation (32 atoms, 24 k-points, 9 steps): 44 s on 16 vCPUs (AMD EPYC)"}], "GGAs": [{"method": "BLYP", "program": "dft", "values": {"formation energy": -1.657}, "volume_above_measured_percent": 17.0, "vCPU_hours": 0.52, "longest_run": "BLYP single point (32 atoms, 16 k-points, spin-polarised): 48 s on 4 vCPUs (Intel Xeon)"}, {"method": "PBE", "program": "dft", "values": {"formation energy": -1.627}, "volume_above_measured_percent": 7.6, "vCPU_hours": 0.43, "longest_run": "PBE single point (32 atoms, 16 k-points, spin-polarised): 41 s on 4 vCPUs (Intel Xeon)"}, {"method": "PBEsol", "program": "dft", "values": {"formation energy": -1.689}, "volume_above_measured_percent": -0.8, "vCPU_hours": 0.54, "longest_run": "PBEsol single point with band energies (32 atoms, 24 k-points, bands at 56 k-points): 55 s on 16 vCPUs (AMD EPYC)"}, {"method": "revPBE", "program": "dft", "values": {"formation energy": -1.51}, "volume_above_measured_percent": 16.8, "vCPU_hours": 0.55, "longest_run": "revPBE single point (32 atoms, 16 k-points, spin-polarised): 47 s on 4 vCPUs (Intel Xeon)"}, {"method": "RPBE", "program": "dft", "values": {"formation energy": -1.503}, "volume_above_measured_percent": 19.1, "vCPU_hours": 0.6, "longest_run": "RPBE single point (32 atoms, 16 k-points, spin-polarised): 42 s on 4 vCPUs (Intel Xeon)"}], "GGAs with dispersion forces": [{"method": "PBE+D3", "program": "dft", "values": {"formation energy": -1.677}, "volume_above_measured_percent": -0.4, "vCPU_hours": 0.56, "longest_run": "PBE+D3 relaxation (32 atoms, 16 k-points, 9 steps): 44 s on 16 vCPUs (AMD EPYC)"}, {"method": "revPBE+D3", "program": "dft", "values": {"formation energy": -1.601}, "volume_above_measured_percent": -1.3, "vCPU_hours": 0.35, "longest_run": "revPBE+D3 single point (32 atoms, 16 k-points, spin-polarised): 39 s on 4 vCPUs (Intel Xeon)"}], "meta-GGAs": [{"method": "r²SCAN", "program": "dft", "values": {"formation energy": -1.757, "cohesive energy": 4.36}, "volume_above_measured_percent": 1.3, "vCPU_hours": 0.67, "longest_run": "r²SCAN relaxation (32 atoms, 16 k-points, 8 steps): 57 s on 16 vCPUs (AMD EPYC)"}, {"method": "r²SCAN+D3", "program": "dft", "values": {"formation energy": -1.789}, "volume_above_measured_percent": -1.7, "vCPU_hours": 0.61, "longest_run": "r²SCAN+D3 relaxation (32 atoms, 16 k-points, 10 steps): 41 s on 16 vCPUs (Intel Xeon)"}, {"method": "r²SCAN+D4", "program": "dft", "values": {"formation energy": -1.791}, "volume_above_measured_percent": -1.1, "vCPU_hours": 0.66, "longest_run": "r²SCAN+D4 single point with band energies (32 atoms, 24 k-points, bands at 56 k-points): 59 s on 16 vCPUs (AMD EPYC)"}, {"method": "r²SCAN+rVV10", "program": "dft", "values": {"formation energy": -1.802, "cohesive energy": 4.49}, "volume_above_measured_percent": -2.1, "vCPU_hours": 0.68, "longest_run": "r²SCAN+rVV10 relaxation (32 atoms, 16 k-points, 10 steps): 67 s on 16 vCPUs (AMD EPYC)"}, {"method": "r²SCAN+rVV10, corrected for spin–orbit coupling", "program": "dft", "structure_from": "r²SCAN+rVV10", "spin_orbit_shift_from": {"formation energy": "r²SCAN+rVV10+SOC"}, "values": {"formation energy": -1.788}, "vCPU_hours": 0.15, "longest_run": "r²SCAN+rVV10+SOC single point with band energies (32 atoms, 12 k-points, bands at 14 k-points): 34 s on 16 vCPUs (AMD EPYC)"}, {"method": "r²SCAN, corrected for spin–orbit coupling", "program": "dft", "structure_from": "r²SCAN", "spin_orbit_shift_from": {"formation energy": "r²SCAN+SOC"}, "values": {"formation energy": -1.744}, "vCPU_hours": 0.14, "longest_run": "r²SCAN+SOC single point with band energies (32 atoms, 12 k-points, bands at 14 k-points): 31 s on 16 vCPUs (AMD EPYC)"}], "hybrid functionals": [{"method": "B3LYP", "program": "dft", "values": {"formation energy": -1.695}, "volume_above_measured_percent": 10.2, "vCPU_hours": 1.4, "longest_run": "B3LYP relaxation (32 atoms, 9 k-points, 8 steps): 93 s on 16 vCPUs (AMD EPYC)"}, {"method": "HSE06", "program": "dft", "values": {"formation energy": -1.629}, "volume_above_measured_percent": 3.7, "vCPU_hours": 1.7, "longest_run": "HSE06 relaxation (32 atoms, 9 k-points, 8 steps): 2.2 min on 16 vCPUs (Intel Xeon)"}, {"method": "HSE06+D3", "program": "dft", "values": {"formation energy": -1.68}, "volume_above_measured_percent": -4.3, "vCPU_hours": 1.4, "longest_run": "HSE06+D3 relaxation (32 atoms, 9 k-points, 9 steps): 75 s on 16 vCPUs (AMD EPYC)"}, {"method": "HSEsol", "program": "dft", "values": {"formation energy": -1.693}, "volume_above_measured_percent": -1.7, "vCPU_hours": 4.1, "longest_run": "HSEsol relaxation (32 atoms, 9 k-points, 7 steps): 11 min on 16 vCPUs (Intel Xeon)"}, {"method": "PBE0", "program": "dft", "values": {"formation energy": -1.641}, "volume_above_measured_percent": 3.6, "vCPU_hours": 1.4, "longest_run": "PBE0 relaxation (32 atoms, 9 k-points, 10 steps): 82 s on 16 vCPUs (AMD EPYC)"}, {"method": "r²SCAN0", "program": "dft", "values": {"formation energy": -1.719}, "volume_above_measured_percent": 0.0, "vCPU_hours": 1.7, "longest_run": "r²SCAN0 relaxation (32 atoms, 9 k-points, 10 steps): 2.9 min on 16 vCPUs (AMD EPYC)"}, {"method": "r²SCANh", "program": "dft", "values": {"formation energy": -1.742}, "volume_above_measured_percent": 0.8, "vCPU_hours": 1.4, "longest_run": "r²SCAN relaxation (32 atoms, 16 k-points, 8 steps): 57 s on 16 vCPUs (AMD EPYC)"}, {"method": "HSE06, corrected for spin–orbit coupling", "program": "dft", "structure_from": "HSE06", "spin_orbit_shift_from": {"formation energy": "r²SCAN+SOC"}, "values": {"formation energy": -1.615}, "vCPU_hours": 1.2, "longest_run": "HSE06+SOC single point with band energies (32 atoms, 9 k-points, bands at 1 k-point): 2.1 min on 32 vCPUs (AMD EPYC)"}]}}